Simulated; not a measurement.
{"formula": "CdO", "space_group": "P6_3/m", "property": "refractive index and optical absorption", "method": {"name": "r²SCAN by independent particles, moved to HSE06's gap, without excitons, local fields, phonons or spin–orbit coupling", "program": "dft", "known_error": "In our tests on 54 crystals with direct gaps over 1.2 eV, it missed the refractive index measured below the gap by 3% on average, while Abbe numbers were about a quarter too high, and absorption near the edge was often only half the measured."}, "notes": ["The onsets share the error of HSE06's gap. In our tests on 31 oxides and halides of Zn, Cd, Ga, In, Ge, Sn or Sb, HSE06's gap was nearly always narrower than the measured one, by 0.55 eV on average.", "The remaining notes are on the crystal's structure and ground state.", "The gap of an oxide of Zn, Cd, In or tetravalent Sn in r²SCAN is often half the real one."], "caution": "Some of these results are doubtful; see the notes after them.", "values": {"refractive_index_at_long_wavelengths": 2.03, "electronic_permittivity": 4.13, "refractive_index_at_589_nm": 2.18, "refractive_index_at_589_nm_by_polarisation": {"across c": 2.23, "along c": 2.08}, "birefringence_at_long_wavelengths": 0.084, "birefringence_at_589_nm": 0.154, "abbe_number": null, "onset_of_direct_absorption_at_1_per_μm_eV": 1.49, "onset_above_band_gap_eV": 0.02, "onset_of_direct_absorption_at_10_per_μm_eV": 2.12, "direct_absorption_at_589_nm_per_μm": 9.9, "efficiency_of_an_ideal_solar_cell_0.5_μm_thick_by_direct_absorption_percent": 31.2}, "measured": ["Measured on CdO (Fm-3m): electronic permittivity 5.4.", "Measured on CdO (Fm-3m): electronic permittivity 5.9.", "Measured on CdO (NaCl type, Fm-3m): refractive index 2.49 (average over various wavelengths).", "Measured on CdO (Fm-3m): refractive index 2.49 (at 671 nm, lithium light).", "Measured on CdO (Fm-3m): refractive index 2.49 (at 670.8 nm, 298 K).", "Measured on CdO (Fm-3m): refractive index 2.55 (at 589 nm).", "Measured on CdO (monteponite (halite type), Fm-3m): refractive index 2.49 (at 589 nm).", "Measured on CdO (phase not stated): refractive index 2.49 (298 K, lithium line)."], "structure": {"cell": {"a": 8.582, "c": 3.698}, "sites": [["Cd", "6h", 0.0854, 0.407, 0.25], ["O", "6h", 0.0742, 0.6672, 0.25]], "relaxed_in": "r²SCAN", "starting_structure": "a calculated one from the Alexandria database"}, "ground_state": {"method": "r²SCAN", "program": "dft", "energy_above_hull_meV_per_atom": 167, "magnetic_order": "none"}, "notes_on_the_results": {"notes": ["Every transition is moved up by 0.98 eV, which makes the least direct gap 1.48 eV, as in HSE06. That is also its band gap.", "The transition across r²SCAN's least direct gap, at Γ, is allowed: its Kane energy 2|p|²/m is 1.28 eV, as a mean over polarisations (0.00 across c and 3.9 along c).", "Some polarisation reaches 1 per μm at 1.48 eV, and at 1.74 eV all of them do, a spread of 0.27 eV. By axis, it is first reached at 1.74 eV across c and 1.48 eV along c.", "Up to 8 eV, the mean ε₂, smoothed by 0.1 eV, has peaks of 2.0 at 2.3 eV, 1.8 at 5.0 eV and 1.8 at 7.4 eV.", "Light of 589 nm lies above the direct gap, so the index there is the real part of a complex one, which we haven't tested and which can change fast with the wavelength. The mean index doesn't rise from 656 nm to 486, where it is 2.31 and 2.02, so it has no Abbe number.", "Sunlight (AM1.5G) offers 29.8 mA/cm² above the band gap of 1.48 eV, of which a film 500 nm thick on a mirror, with no reflection at its front, absorbs 28.8. With only the radiative loss of a perfect absorber with that gap, a film's efficiency would be 31.2%. That is as uncertain as the absorption near the edge.", "The shift exceeds the gap that it corrects, so the strength of the absorption near the edge is uncertain.", "The remaining notes are on the crystal's structure and ground state.", "The crystal lies 167 meV per atom above another structure of this formula, a measured one (COD 9006671) in space group Fm-3m."]}, "run_times": {"this_property": ["HSE06 single point with band energies (12 atoms, 128 k-points, bands at 1 k-point): 28 s on 16 vCPUs (AMD EPYC).", "r²SCAN single point with independent-particle optics (12 atoms, 160 k-points, 124 bands, k·p interpolation between the k-points): 72 s on 4 vCPUs (Intel Xeon).", "r²SCAN single point with independent-particle optics (12 atoms, 160 k-points, 1 k-point for the optics, 15 empty bands): 23 s on 4 vCPUs (Intel Xeon).", "Together these used 14 vCPU-minutes."]}}